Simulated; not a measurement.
{"formula": "C14H18N4O3", "space_group": "P-1", "property": "relaxed structure and formation energy", "method": {"name": "r²SCAN+rVV10", "program": "dft", "known_error": "On molecular and organic crystals with hydrogen in our tests, none with a Hubbard U, it put 14 formation energies 0.1 eV per atom below their measured enthalpies, and made volumes 5% too small, on average. Its competing phases and elements may have used any of our builds. Put on one zero, their energies agreed within 0.13 meV per atom in nine of ten, but about one magnetic run in fifty ended in another state."}, "notes": ["The hull is built from a list of measured and predicted phases of these elements, in the same method. Most of those were relaxed by a learned potential and then loosely by DFT, which in a few left the potential's cell as it was.", "The formation energy leaves out zero-point energy, which matters with so much hydrogen, and in our tests those of compounds rich in N–H bonds lay 0.06 to 0.19 eV per atom below their measured enthalpies.", "The cohesive energy is relative to free atoms, and not to free molecules.", "An organic compound can lie far above the hull and still keep, since its bonds change only over high barriers.", "The groups are judged by their atoms' distances, and leave out bonds to metals.", "A label such as C1 counts that element's sites, in the structure's order.", "The formation energy is relative to graphite, H₂ molecules, O₂ molecules and N₂ molecules.", "Our list of phases has no other structure of this formula, so none was compared.", "In a crystal of molecules, the gap in r²SCAN+rVV10 was typically 35 to 45% narrower than by G₀W₀ in our tests."], "structure": {"cell": {"a": 7.758, "b": 10.301, "c": 10.489, "alpha": 105.96, "beta": 103.01, "gamma": 111.53}, "sites": [["C", "2i", 0.0073, 0.3138, 0.1326], ["C", "2i", 0.0683, 0.586, 0.2065], ["C", "2i", 0.1172, 0.4602, 0.1464], ["C", "2i", 0.1591, 0.2215, 0.9966], ["C", "2i", 0.1709, 0.684, 0.364], ["C", "2i", 0.1952, 0.8323, 0.4108], ["C", "2i", 0.2228, 0.6236, 0.4612], ["C", "2i", 0.2688, 0.4797, 0.0887], ["C", "2i", 0.2682, 0.1349, 0.5155], ["C", "2i", 0.2711, 0.9206, 0.5564], ["C", "2i", 0.2947, 0.711, 0.607], ["C", "2i", 0.3179, 0.8594, 0.6549], ["C", "2i", 0.3372, 0.5164, 0.6669], ["C", "2i", 0.4037, 0.9842, 0.135], ["H", "2i", 0.0923, 0.4652, 0.8166], ["H", "2i", 0.1086, 0.7098, 0.8222], ["H", "2i", 0.0898, -0.003, 0.9142], ["H", "2i", 0.0927, 0.6596, 0.1474], ["H", "2i", 0.1111, 0.0776, 0.4465], ["H", "2i", 0.1508, 0.8762, 0.3334], ["H", "2i", 0.2023, 0.5082, 0.4224], ["H", "2i", 0.1866, 0.4289, 0.5959], ["H", "2i", 0.2664, 0.1121, 0.866], ["H", "2i", 0.3101, 0.2514, 0.5812], ["H", "2i", 0.3331, 0.908, 0.183], ["H", "2i", 0.3606, 0.1335, 0.4508], ["H", "2i", 0.3504, 0.0696, 0.1443], ["H", "2i", 0.3686, 0.9199, 0.0235], ["H", "2i", 0.3795, 0.4979, 0.7639], ["H", "2i", 0.4137, 0.7117, 0.1783], ["H", "2i", 0.4428, 0.5127, 0.6137], ["H", "2i", 0.5117, 0.6264, 0.0657], ["O", "2i", 0.3041, 0.0668, 0.6134], ["O", "2i", 0.3462, 0.6629, 0.711], ["O", "2i", 0.3837, 0.9451, 0.7972], ["N", "2i", 0.0282, 0.1937, 0.0632], ["N", "2i", 0.1577, 0.0991, 0.9062], ["N", "2i", 0.2851, 0.3601, 0.0112], ["N", "2i", 0.3992, 0.618, 0.1045]], "relaxed_in": "r²SCAN+rVV10", "before_relaxation": {"source": "a measured one from the Crystallography Open Database", "space_group": "P-1", "cell": {"a": 7.92, "b": 10.438, "c": 10.543, "alpha": 106.87, "beta": 101.69, "gamma": 111.82}, "sites": [["C", "2i", 0.0049, 0.3152, 0.1292], ["C", "2i", 0.0683, 0.5862, 0.2067], ["C", "2i", 0.1158, 0.4601, 0.1452], ["C", "2i", 0.1597, 0.2225, 0.9978], ["C", "2i", 0.1694, 0.6838, 0.3641], ["C", "2i", 0.1953, 0.8312, 0.413], ["C", "2i", 0.2197, 0.624, 0.459], ["C", "2i", 0.267, 0.4782, 0.0889], ["C", "2i", 0.2715, 0.1342, 0.522], ["C", "2i", 0.2715, 0.9194, 0.5579], ["C", "2i", 0.2927, 0.7114, 0.6038], ["C", "2i", 0.3181, 0.8591, 0.6539], ["C", "2i", 0.3388, 0.5197, 0.6614], ["C", "2i", 0.4077, 0.987, 0.1395], ["H", "2i", 0.0734, 0.4583, 0.8134], ["H", "2i", 0.0936, 0.7008, 0.83], ["H", "2i", 0.099, 0.01, 0.914], ["H", "2i", 0.0986, 0.6529, 0.1555], ["H", "2i", 0.1347, 0.079, 0.4606], ["H", "2i", 0.1611, 0.8716, 0.3477], ["H", "2i", 0.2044, 0.5241, 0.4251], ["H", "2i", 0.2062, 0.4424, 0.6011], ["H", "2i", 0.259, 0.1154, 0.8769], ["H", "2i", 0.3036, 0.239, 0.5762], ["H", "2i", 0.3468, 0.9236, 0.1862], ["H", "2i", 0.3534, 0.1317, 0.4639], ["H", "2i", 0.3666, 0.066, 0.15], ["H", "2i", 0.3681, 0.9249, 0.0388], ["H", "2i", 0.3804, 0.4992, 0.7441], ["H", "2i", 0.404, 0.6997, 0.1662], ["H", "2i", 0.4262, 0.5182, 0.6078], ["H", "2i", 0.493, 0.6211, 0.0719], ["O", "2i", 0.3049, 0.0654, 0.6171], ["O", "2i", 0.344, 0.6639, 0.7066], ["O", "2i", 0.385, 0.9451, 0.7968], ["N", "2i", 0.0251, 0.1946, 0.0604], ["N", "2i", 0.1636, 0.1008, 0.9106], ["N", "2i", 0.2854, 0.3594, 0.0128], ["N", "2i", 0.3973, 0.6152, 0.1062]]}}, "values": {"formation_energy_eV_per_atom": -0.195, "energy_above_hull_meV_per_atom": 206, "cohesive_energy_eV_per_atom": 4.75, "band_gap_eV": 3.47, "gap_is_direct": false, "least_direct_gap_eV": 3.49, "density_g_per_cm3": 1.38, "volume_Å3_per_atom": 8.95, "magnetic_order": "none", "covalent_groups_of_non_metals_per_formula_unit": {"C14H18N4O3": 1}, "dimensions_of_bonding": 0, "is_polar": false, "nearest_neighbours_Å": {"H–N": 1.01, "C–H": 1.08, "C–N": 1.34, "C–O": 1.36, "C–C": 1.38}, "neighbours": {"C1": "1 H at 1.09 Å, 1 N at 1.34 Å and 1 C at 1.38 Å (N–C–C 125°)", "C2": "2 H at 1.09 and 1.10 Å (105° apart) and 2 C at 1.50 and 1.51 Å (C–C–C 118°)", "C3 and C5": "3 C at 1.38 to 1.51 Å", "C4": "3 N (1 at 1.34 and 2 at 1.35 Å)", "C6 and C7": "1 H at 1.08 Å and 2 C at 1.39 to 1.40 Å (C–C–C 120°)", "C8": "2 N at 1.34 and 1.35 Å and 1 C at 1.42 Å", "C9, C13 and C14": "3 H at 1.09 to 1.10 Å and 1 O at 1.42 to 1.44 Å", "C10, C11 and C12": "1 O at 1.36 to 1.37 Å and 2 C at 1.39 to 1.40 Å", "H1, H2, H4, H5, H6, H7, H8, H10, H11, H12, H13, H14, H15 and H17": "1 C at 1.08 to 1.10 Å", "H3 and H18": "1 N at 1.03 Å, facing 1 N at 1.90 to 1.95 Å (N–H···N 177 to 178°)", "H9 and H16": "1 N at 1.01 Å, facing 1 O at 2.25 to 2.49 Å (N–H···O 127 to 135°)", "O1, O2 and O3": "2 C at 1.36 to 1.44 Å (113 to 117° apart)", "N1 and N3": "2 C at 1.34 to 1.35 Å (115 to 118° apart)", "N2 and N4": "2 H at 1.01 to 1.03 Å (116 to 119° apart) and 1 C at 1.35 Å"}, "lowest_mixture_of_other_formulas": [{"formula": "NH3·H2O", "space_group": "Pbca", "share_of_atoms": 0.538, "formation_energy_eV_per_atom": -0.675}, {"formula": "C", "share_of_atoms": 0.359}, {"formula": "NH3", "space_group": "P2_13", "share_of_atoms": 0.103, "formation_energy_eV_per_atom": -0.365, "structure_is_from": "the Materials Project"}], "energy_above_that_mixture_meV_per_atom": 206}, "measured": ["Measured at 100 K: a = 7.920 Å, b = 10.438 Å, c = 10.543 Å, α = 106.87°, β = 101.69° and γ = 111.82° (Maddileti et al., Crystal Growth & Design, 2015; COD 4512813). The relaxed volume is 3.8% smaller. In the measured cell, the relaxed fractional coordinates put every atom but H within 0.08 Å of its measured place, and every H within 0.22 Å. A measured place of H is often rough, above all where it was found with X-rays, which hardly see H and put it too near the atom that it is bonded to."], "notes_on_the_results": {"notes": ["DFT reaches this structure both by itself and after a learned potential has taken the relaxation's first steps. No distortion of lower symmetry was looked for, except any that an order of spins or orbitals brings, so the crystal may be unstable against one.", "The strongest bonds, judged by their lengths, form separate C₁₄H₁₈O₃N₄ groups, and the shortest contact between those is H–N at 1.90 Å. Between atoms other than H it is N–N at 2.93 Å.", "No moments survive from a start with parallel spins.", "The band gap is indirect, from a point near k = (−0.27, 0.55, 0.15) to the zone-boundary point k = (0.5, 0, −0.5). The least direct gap lies at the zone-boundary point k = (−0.5, 0.5, 0.5). Here k is in the reciprocal axes of the conventional cell."]}, "run_times": {"relaxation_and_ground_state": ["The learned potential PET-MAD, first guess at the structure, which DFT may not use (78 atoms): 57 s on 4 vCPUs (AMD EPYC).", "r²SCAN+rVV10 single point, 2 runs (78 atoms, 18 k-points, spin-polarised): 15 to 16 s each on 16 vCPUs (AMD EPYC).", "r²SCAN+rVV10 relaxation, 4 runs (78 atoms): from 15 s (12 k-points, 5 steps) to 58 s (18 k-points, 14 steps) on 16 vCPUs (AMD EPYC), summing to 2.2 min.", "r²SCAN+rVV10 single point with band energies, 3 runs (78 atoms, 18 k-points): from 12 s (bands at 15 k-points) to 23 s (bands at 66 k-points) on 16 vCPUs (AMD EPYC), summing to 56 s.", "Together these used 62 vCPU-minutes."]}}